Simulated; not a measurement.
{"formula": "NaTlRuBr6", "space_group": "C2", "property": "refractive index and optical absorption", "method": {"name": "r²SCAN+rVV10 by independent particles, moved to HSE06's gap, without excitons, local fields, phonons or spin–orbit coupling", "program": "dft", "known_error": "We have no test on magnets, and in our tests on 54 other crystals with direct gaps over 1.2 eV, it missed the refractive index measured below the gap by 3% on average."}, "notes": ["Spin–orbit coupling, which is left out, may change the gap and this spectrum.", "The onsets share the error of HSE06's gap. In our one test on a magnet of a 4d or 5d metal HSE06's gap was about 2 eV wider than the measured one, and in 44 magnetic insulators of 3d metals it missed by 0.7 eV on average.", "The remaining notes are on the crystal's structure and ground state.", "Without a U, the gap in r²SCAN+rVV10 of a compound with moments on an open d shell can be several times too narrow.", "The magnetic orders were compared without spin–orbit coupling, which is strong on Ru, and can change which is lowest.", "r²SCAN+rVV10 can choose the wrong magnetic order, or give one to a crystal that really has none."], "caution": "Some of these results are doubtful; see the notes after them.", "structure": {"cell": {"a": 7.409, "b": 11.651, "c": 6.584, "beta": 92.05}, "sites": [["Na", "2a", 0, 0, 0], ["Tl", "2b", 0, 0.3077, 0.5], ["Ru", "2a", 0, 0.6463, 0], ["Br", "4c", 0.1443, 0.7997, 0.2124], ["Br", "4c", 0.1626, 0.4998, 0.2128], ["Br", "4c", 0.2455, 0.1387, 0.2406]], "relaxed_in": "r²SCAN+rVV10", "starting_structure": "a calculated one from the Alexandria database"}, "values": {"refractive_index_at_long_wavelengths": 2.43, "electronic_permittivity": 5.89, "refractive_index_at_589_nm": 2.54, "refractive_index_at_589_nm_by_polarisation": {"at 38° from a": 2.21, "at 40° from c": 2.48, "along b": 2.9}, "birefringence_at_long_wavelengths": 0.119, "birefringence_at_589_nm": 0.686, "abbe_number": null, "onset_of_direct_absorption_at_1_per_μm_eV": 1.26, "onset_above_band_gap_eV": 0.06, "onset_of_direct_absorption_at_10_per_μm_eV": 1.68, "direct_absorption_at_589_nm_per_μm": 15, "efficiency_of_an_ideal_solar_cell_0.5_μm_thick_by_direct_absorption_percent": 30.2}, "ground_state": {"method": "r²SCAN+rVV10", "program": "dft", "energy_above_hull_meV_per_atom": 71, "magnetic_order": "antiferromagnetic"}, "notes_on_the_results": {"notes": ["Every transition is moved up by 0.79 eV, which makes the least direct gap 1.26 eV, as in HSE06. The band gap in HSE06 is 1.20 eV, and without phonons nothing is absorbed between the two.", "The transition across r²SCAN+rVV10's least direct gap is weak: its Kane energy 2|p|²/m is 0.01 eV, as a mean over polarisations. No transition at that point up to 3.0 eV higher has a mean Kane energy of 1 eV.", "Up to 8 eV, the mean ε₂, smoothed by 0.1 eV, has 5 peaks, of which the lowest in energy and the most prominent are 2.1 at 1.4 eV, 4.1 at 1.8 eV, 3.6 at 4.3 eV and 5.0 at 5.9 eV.", "Light of 589 nm lies above the direct gap, so the index there is the real part of a complex one, which we haven't tested and which can change fast with the wavelength. The mean index doesn't rise from 656 nm to 486, where it is 2.50 and 2.09, so it has no Abbe number.", "Sunlight (AM1.5G) offers 39.8 mA/cm² above the band gap of 1.20 eV, of which a film 500 nm thick on a mirror, with no reflection at its front, absorbs 36.2 by direct transitions. With only the radiative loss of a perfect absorber with that gap, a film's efficiency would be 30.2%. That is as uncertain as the absorption near the edge.", "The shift exceeds the gap that it corrects, so the strength of the absorption near the edge is uncertain. Where that absorption is strong, the index is uncertain too, even at long wavelengths. In a magnet one shift for all transitions is crude, and those within an ion's own shell, which colour many such crystals, are missing. With Tl, spin–orbit coupling could lower the edge by anything from almost nothing to about 1.2 eV, and no value from this spectrum is corrected for that. If p, d or f levels of Tl form a band edge, spin–orbit coupling mixes them, which can brighten a weak or forbidden transition, though not one that parity forbids.", "The remaining notes are on the crystal's structure and ground state.", "The crystal's relaxation began in space group P312 with 9 atoms in the primitive cell, and didn't keep that symmetry."]}, "run_times": {"this_property": ["HSE06 single point with band energies (18 atoms, 18 k-points, bands at 6 k-points, spin-polarised): 3.2 min on 32 vCPUs (Intel Xeon).", "r²SCAN+rVV10 single point with independent-particle optics (18 atoms, 192 k-points, 189 bands, k·p interpolation between the k-points, spin-polarised): 15 min on 16 vCPUs (Intel Xeon).", "r²SCAN+rVV10 single point with independent-particle optics (18 atoms, 192 k-points, 1 k-point for the optics, 34 empty bands, spin-polarised): 9.3 min on 16 vCPUs (Intel Xeon).", "Together these used 8.2 vCPU-hours."]}}